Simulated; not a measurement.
{"formula": "Nd3Te4", "space_group": "I-43d", "property": "orbital make-up of the electronic states", "method": {"name": "r²SCAN+rVV10, with Löwdin's projections of the states", "program": "our DFT code", "known_error": "In our tests on 61 crystals, our DFT code and VASP agreed within 0.05 eV on a centre and 1 point on a share nine times in ten, but another choice of orbitals often changes a share by 10 to 60% of itself, and typically moves a centre by 0.1 eV, or by 0.3 for an early metal's d and 0.7 for a metal's p."}, "notes": ["Our DFT code projects the states on free atoms' orbitals, made orthogonal by Löwdin's method, and our own script averages over energy, so counts and shares are approximate.", "A shell's centre is the mean energy of the middle 80% of its filled states, over all its element's atoms, and its marks are the means around their 10% and 90% points. Its count includes its share of the bonds, so a formally empty shell has one too.", "Energies are from the Fermi level, and states are counted down to −17 eV. A shell may have gaps between its marks, so its centre is a mean and needn't be a level. Weight in a distant band can pull a mark far out, and the centre too.", "Densities of states are of both spins, and are converged to about 5%, except beside narrow peaks and in dips. Those at the Fermi level are averaged over about 0.1 eV, so beside a steep edge they take in its tail.", "The rest of the states lies in shells that aren't named, such as most elements' outer s, or in no orbital, as between the atoms. Most metals' empty p shells aren't projected on, so their neighbours' counts and shares take in part of that weight.", "The d shell of Nd is wide enough to take in part of the neighbours' states, so its weight in the filled states and at the Fermi level can be too high.", "These states are calculated without spin–orbit coupling, which would split Te 5p.", "The remaining notes are on the crystal's structure and ground state.", "Nd is calculated as trivalent, with its 4f electrons held in the core, so their moment and levels are left out. Its PAW file is pslibrary's, regenerated with an added f projector that was set by agreement with VASP.", "The ground state's values with spin–orbit coupling are our DFT code's without it, plus the changes that VASP finds in r²SCAN, since our DFT code can't add it with our PAW files that hold 4f electrons in the core."], "values": {"filled_shells": {"Nd 5d": {"electrons_per_atom": 2.1, "centre_eV": null, "lower_mark_eV": null, "upper_mark_eV": -0.8}, "Te 5s": {"electrons_per_atom": 1.7, "centre_eV": -12.4, "lower_mark_eV": -13.0, "upper_mark_eV": -11.1}, "Te 5p": {"electrons_per_atom": 4.5, "centre_eV": -4.04, "lower_mark_eV": -5.6, "upper_mark_eV": -2.4}}, "states_at_the_fermi_level_per_eV_per_atom": 0.67, "mean_states_per_eV_per_atom_in_ranges_from_the_fermi_level": {"−1.5 to 0 eV": 0.096, "−0.3 to 0 eV": 0.41, "0 to 0.3 eV": 1.12, "0 to 1.5 eV": 1.0}, "shares_at_the_fermi_level_percent": {"Nd 5d": 81, "Te 5p": 9, "Te 5s": 2, "the rest": 7}, "states_at_the_fermi_level_per_eV_per_atom_of_its_element": {"Nd 5d": 1.28, "Te 5s": 0.024, "Te 5p": 0.11}}, "structure": {"cell": {"a": 9.501}, "sites": [["Nd", "12a", 0.375, 0, 0.25], ["Te", "16c", 0.0743, 0.0743, 0.0743]], "relaxed_in": "r²SCAN+rVV10", "starting_structure": "a measured one from the Crystallography Open Database"}, "ground_state": {"method": "r²SCAN+rVV10", "program": "our DFT code", "energy_above_hull_meV_per_atom": 41, "magnetic_order_without_4f_moments": "none"}, "notes_on_the_results": {"notes": ["Part of Nd 5d lies far down, among the s bands, which pull its lower mark down to −9.6 eV, and can pull its centre too, which comes out at −3.93 eV, so neither is given as a value.", "Within 1.5 eV of the Fermi level the density of states, per eV and atom and averaged over about 0.1 eV, is highest (1.47) at +1.35 eV. Unaveraged, it is under 0.002, as in a gap or a very light band, from about −1.88 to −0.63 eV."]}, "run_times": {"this_property": ["Our DFT code, r²SCAN+rVV10 single point with density of states (14 atoms, 6×6×6 k-mesh, 10×10×10 k-mesh for the density of states): 52 s on 16 vCPUs (AMD EPYC)."]}}